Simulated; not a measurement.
{"material": "amorphous Al₀.₇Ti₀.₃O₁.₆₅ on monolayer WSe₂", "family": "amorphous insulators on monolayer channels", "design": {"channel": "WSe2", "host": "Al", "guest": "Ti", "share": 0.3, "nitrogen": 0}, "what": "one periodic stack of amorphous Al₀.₇Ti₀.₃O₁.₆₅ and monolayer WSe₂, with two interfaces", "formula": "Al36Ti16W12H8O90Se24", "method": "A stack is periodic, with one perfect trigonal prismatic sheet of 12 formula units between the two faces of a film of the insulator. The film was melted and quenched alone by the learned potential PET-MAD, with every mass set to 25 u, and four hydrogens on each face, which extra anions balance (two H₂O in an oxide). Restraints kept it within 21 Å, the anions apart, and each hydrogen on an anion near its face. That potential, with D3's dispersion, laid the sheet on the film and set the stack's height. Then r²SCAN+rVV10 relaxed its atoms for up to about eight steps at Γ, and r²SCAN at one other k-point lined up the sheet and the film's middle by the potentials at their atoms. The insulator's edges are medians over 6 cells of the glass alone, which PET-MAD quenched and r²SCAN relaxed. They are from PBE0 with 1/ε∞ of exact exchange, in one snapshot of PET-MAD's zero-point and 300 K vibrations. The sheet is cut from the 2H crystal, as r²SCAN+rVV10 relaxes that. Its edges are the free sheet's in HSE06, each moved as spin–orbit coupling moves r²SCAN's. The code is our DFT code, but for the crystal, the spin–orbit shifts and the glass's ε∞, which are VASP's.", "check_against_measurements": {"summary": "This method failed its check, against 20 barriers for holes by photoemission on MoS₂ and WS₂ of one or more layers. A change of insulator was 1.31 eV off (root mean square), where 0.5 was allowed and predicting no change gives 1.28. The values were 1.0 eV off, and the worst, one each of TiO₂ and ZnO, 2.5 eV. Three changes of channel on silica were 0.95 eV off, against 0.57. Six conduction edges by internal photoemission were from 0.4 eV too low to 1.4 eV too high. These figures are from before hydrogen was tethered to the anions in the melt. The channel's gap, which the barrier for electrons subtracts, is unchecked, as are the density, the permittivity and the bonds.", "properties": {}}, "caveats": ["The barriers rest on the dipoles of the film's faces, which the potential and the assumed amount of hydrogen set, and the standard errors leave that out. The potential feels no long-range field, and nothing keeps a film unpolarised. So a stack's barriers are for the film's middle, between faces whose own can differ by 2 eV. An insulator that is grown on a sheet may meet it quite differently, and its screening of the sheet's gap isn't included.", "A stack has a gap if r²SCAN gives it over 0.3 eV at its one k-point. The others are averaged in, and the mean is unsound if they are the majority.", "By our own rule, a cell is partly crystallised if its cations' strongest Bragg peak is over half a perfect crystal's. Glassy ones have 0.15 to 0.4 of it, and some lie between.", "The hybrid's gaps of these glasses can miss those of real films by about 2 eV either way. Silica's is 9.9 eV against a measured 8.9 (Afanas'ev and Stesmans, 2000).", "The quick quench leaves defects in some films, such as molecules of water, or silicon with under four anions."], "this_stack": {"electron_barrier_ev": 0.342, "hole_barrier_ev": 3.946, "r2scan_gap_at_one_k_point_ev": 1.067}, "mean_of_all_stacks": {"electron_barrier_ev": 0.297, "hole_barrier_ev": 3.999, "percent_with_a_gap": 87.5}, "partly_crystallised": false, "strongest_bragg_peak_of_the_cations": 0.182, "closest_pair_across_without_hydrogen": {"atoms": "Se–O", "angstrom": 3.1}, "hydrogens_on_no_anion": 0, "oxygens_with_two_or_more_hydrogens": 0, "quench_ps": 13.8, "structure_from_learned_potential": {"lattice_angstrom": [[11.424, 0.0, 0.0], [-5.712, 9.894, 0.0], [0.0, 0.0, 24.637]], "sites_fractional": [["W", 0.1712, 0.6706, 0.0562], ["Se", 0.8382, 0.3385, 0.9882], ["Se", 0.8367, 0.3361, 0.123], ["W", 0.3365, 0.0039, 0.0553], ["Se", 0.0062, 0.6716, 0.9896], ["Se", 0.0045, 0.671, 0.1237], ["W", 0.1707, 0.1708, 0.0551], ["Se", 0.837, 0.8361, 0.9887], ["Se", 0.837, 0.8376, 0.1234], ["W", 0.3384, 0.5036, 0.0554], ["Se", 0.0032, 0.1703, 0.988], ["Se", 0.0042, 0.1702, 0.1229], ["W", 0.5034, 0.836, 0.0553], ["Se", 0.171, 0.5042, 0.9882], ["Se", 0.1717, 0.5034, 0.1228], ["W", 0.5041, 0.3372, 0.0553], ["Se", 0.1696, 0.003, 0.9879], ["Se", 0.1709, 0.0053, 0.1229], ["W", 0.6704, 0.6698, 0.056], ["Se", 0.3378, 0.3371, 0.9877], ["Se", 0.3375, 0.3368, 0.1224], ["W", 0.8375, 0.0037, 0.0555], ["Se", 0.5045, 0.67, 0.9878], ["Se", 0.5038, 0.6707, 0.1232], ["W", 0.6706, 0.1707, 0.0551], ["Se", 0.337, 0.8366, 0.9884], ["Se", 0.3374, 0.838, 0.1228], ["W", 0.8377, 0.5043, 0.0562], ["Se", 0.5037, 0.1701, 0.9876], ["Se", 0.5035, 0.1699, 0.1224], ["W", 0.0041, 0.8376, 0.0562], ["Se", 0.6718, 0.5042, 0.9884], ["Se", 0.67, 0.5029, 0.1235], ["W", 0.0039, 0.3367, 0.0556], ["Se", 0.6705, 0.0032, 0.9877], ["Se", 0.6697, 0.003, 0.1218], ["O", 0.8831, 0.8107, 0.6073], ["O", 0.6001, 0.6185, 0.5756], ["Ti", 0.6928, 0.227, 0.4787], ["Ti", 0.154, 0.5141, 0.413], ["O", 0.13, 0.5876, 0.5788], ["Al", 0.8257, 0.019, 0.5015], ["O", 0.7952, 0.5031, 0.7296], ["Al", 0.4081, 0.2072, 0.5083], ["O", 0.7305, 0.4331, 0.3528], ["O", 0.9381, 0.9207, 0.8596], ["O", 0.1592, 0.8699, 0.5821], ["Ti", 0.8473, 0.3664, 0.3791], ["O", 0.8813, 0.5416, 0.2596], ["Al", 0.0717, 0.3569, 0.703], ["O", 0.1186, 0.1096, 0.4001], ["O", 0.7393, 0.0878, 0.7966], ["O", 0.5053, 0.1346, 0.4805], ["Al", 0.8711, 0.1198, 0.7492], ["O", 0.0118, 0.4637, 0.6826], ["Al", 0.727, 0.3888, 0.284], ["Al", 0.1637, 0.6722, 0.516], ["O", 0.9817, 0.3364, 0.4213], ["Al", 0.3914, 0.2901, 0.7403], ["O", 0.5545, 0.8255, 0.6343], ["Al", 0.1457, 0.8914, 0.4829], ["O", 0.3627, 0.901, 0.3238], ["O", 0.4722, 0.4553, 0.7613], ["O", 0.772, 0.9896, 0.7001], ["O", 0.7459, 0.2572, 0.7145], ["O", 0.6105, 0.3505, 0.6329], ["O", 0.0274, 0.5121, 0.3516], ["Al", 0.1578, 0.1611, 0.5399], ["O", 0.4614, 0.5593, 0.4764], ["O", 0.4877, 0.9342, 0.421], ["Ti", 0.7689, 0.7192, 0.5546], ["O", 0.8075, 0.1132, 0.2299], ["O", 0.7005, 0.8326, 0.2559], ["O", 0.8983, 0.8884, 0.3518], ["Al", 0.4426, 0.1933, 0.6481], ["O", 0.0399, 0.7117, 0.6705], ["O", 0.2391, 0.9497, 0.4165], ["Al", 0.3552, 0.8796, 0.7034], ["O", 0.0374, 0.4108, 0.2463], ["O", 0.0068, 0.1846, 0.6826], ["O", 0.7218, 0.2997, 0.5435], ["O", 0.7112, 0.6497, 0.3173], ["Ti", 0.6473, 0.1709, 0.7848], ["Al", 0.1101, 0.6139, 0.6465], ["Ti", 0.0523, 0.7358, 0.7471], ["O", 0.6968, 0.0635, 0.4844], ["O", 0.1607, 0.2215, 0.8722], ["O", 0.3253, 0.0247, 0.2347], ["O", 0.6858, 0.9777, 0.3274], ["Ti", 0.1168, 0.0831, 0.8262], ["O", 0.2062, 0.0004, 0.8421], ["O", 0.7634, 0.3541, 0.8109], ["O", 0.9922, 0.1217, 0.5246], ["Ti", 0.8105, 0.5395, 0.8128], ["Al", 0.5807, 0.7369, 0.4703], ["O", 0.7572, 0.6218, 0.4328], ["O", 0.2241, 0.1798, 0.7634], ["Al", 0.8603, 0.5848, 0.4715], ["O", 0.4987, 0.4811, 0.3725], ["Ti", 0.953, 0.1447, 0.6032], ["O", 0.3224, 0.2396, 0.6716], ["O", 0.988, 0.8788, 0.4705], ["O", 0.4814, 0.0839, 0.8143], ["O", 0.3738, 0.2661, 0.4434], ["O", 0.9196, 0.7528, 0.7788], ["Al", 0.6681, 0.5401, 0.3744], ["O", 0.9121, 0.6004, 0.8751], ["Al", 0.3362, 0.9743, 0.5876], ["Ti", 0.7273, 0.8053, 0.3345], ["Ti", 0.3355, 0.874, 0.2544], ["Ti", 0.0401, 0.2228, 0.3925], ["Al", 0.4391, 0.4876, 0.545], ["O", 0.7955, 0.5692, 0.5405], ["O", 0.5168, 0.818, 0.5136], ["Al", 0.3202, 0.9434, 0.8235], ["Al", 0.4053, 0.6668, 0.642], ["O", 0.2564, 0.6896, 0.4019], ["Ti", 0.6123, 0.8491, 0.7145], ["Ti", 0.6676, 0.0009, 0.3979], ["O", 0.5745, 0.3057, 0.2529], ["Al", 0.6751, 0.3589, 0.6977], ["O", 0.5019, 0.9067, 0.2318], ["O", 0.365, 0.1618, 0.3391], ["O", 0.0853, 0.9508, 0.6904], ["Al", 0.9646, 0.9537, 0.415], ["O", 0.6853, 0.7774, 0.7761], ["O", 0.2263, 0.0744, 0.5052], ["O", 0.9707, 0.302, 0.7619], ["O", 0.8755, 0.0501, 0.4271], ["Al", 0.8963, 0.4096, 0.7462], ["O", 0.0355, 0.32, 0.5908], ["Al", 0.1795, 0.4522, 0.5557], ["Al", 0.0407, 0.8472, 0.6313], ["O", 0.2858, 0.8483, 0.503], ["O", 0.0388, 0.6857, 0.4805], ["Al", 0.5706, 0.6097, 0.8045], ["Al", 0.3236, 0.8647, 0.3905], ["O", 0.1017, 0.1089, 0.609], ["Al", 0.0461, 0.5584, 0.2807], ["O", 0.4781, 0.6545, 0.7026], ["Al", 0.5981, 0.9181, 0.5756], ["O", 0.2412, 0.8588, 0.7574], ["O", 0.5126, 0.3787, 0.5335], ["O", 0.2247, 0.3981, 0.4016], ["O", 0.1785, 0.7015, 0.2537], ["O", 0.2857, 0.7201, 0.6657], ["O", 0.7763, 0.0284, 0.5758], ["Al", 0.2807, 0.1214, 0.4004], ["O", 0.2951, 0.2687, 0.2476], ["Al", 0.391, 0.425, 0.425], ["O", 0.8141, 0.304, 0.3019], ["O", 0.2568, 0.3424, 0.5346], ["Al", 0.9109, 0.2429, 0.2711], ["O", 0.1759, 0.5304, 0.4898], ["O", 0.4204, 0.6129, 0.8134], ["O", 0.375, 0.009, 0.6593], ["Ti", 0.3938, 0.1896, 0.2687], ["Al", 0.4703, 0.9467, 0.4939], ["Al", 0.6663, 0.9708, 0.2535], ["O", 0.6369, 0.8088, 0.4045], ["O", 0.9612, 0.0351, 0.774], ["O", 0.6777, 0.5652, 0.8363], ["O", 0.3446, 0.5504, 0.5883], ["Al", 0.8568, 0.8626, 0.7943], ["O", 0.239, 0.4336, 0.7101], ["Al", 0.3702, 0.5351, 0.7504], ["O", 0.7204, 0.188, 0.3976], ["O", 0.9953, 0.2146, 0.3251], ["O", 0.5065, 0.9153, 0.734], ["O", 0.8114, 0.4152, 0.4492], ["O", 0.7449, 0.833, 0.505], ["Ti", 0.1384, 0.1237, 0.6894], ["O", 0.4895, 0.9835, 0.567], ["O", 0.3918, 0.1489, 0.5793], ["O", 0.0116, 0.5801, 0.7778], ["Al", 0.6633, 0.4074, 0.5656], ["O", 0.512, 0.2432, 0.7234], ["O", 0.3055, 0.8169, 0.8652], ["H", 0.6692, 0.7565, 0.232], ["H", 0.3038, 0.3406, 0.2708], ["H", 0.0949, 0.4302, 0.2147], ["H", 0.8745, 0.6225, 0.2623], ["H", 0.9549, 0.8588, 0.8803], ["H", 0.8554, 0.5998, 0.9042], ["H", 0.1434, 0.294, 0.864], ["H", 0.339, 0.7583, 0.8539]]}, "structure_after_r2scan": {"lattice_angstrom": [[11.424, 0.0, 0.0], [-5.712, 9.894, 0.0], [0.0, 0.0, 24.637]], "sites_fractional": [["W", 0.1125, 0.7201, 0.0529], ["Se", 0.7773, 0.3873, 0.9847], ["Se", 0.7783, 0.3858, 0.1206], ["W", 0.2777, 0.0528, 0.0539], ["Se", 0.9443, 0.7225, 0.9872], ["Se", 0.945, 0.7204, 0.121], ["W", 0.1124, 0.2206, 0.0527], ["Se", 0.7781, 0.8873, 0.9854], ["Se", 0.7766, 0.8884, 0.1209], ["W", 0.2781, 0.554, 0.052], ["Se", 0.9455, 0.2205, 0.9845], ["Se", 0.9455, 0.2216, 0.1196], ["W", 0.4453, 0.8872, 0.0522], ["Se", 0.1121, 0.5547, 0.9841], ["Se", 0.1115, 0.5528, 0.1201], ["W", 0.4446, 0.3872, 0.0532], ["Se", 0.1117, 0.0527, 0.986], ["Se", 0.1121, 0.0552, 0.1219], ["W", 0.6113, 0.7201, 0.0529], ["Se", 0.279, 0.3874, 0.9849], ["Se", 0.2777, 0.3882, 0.1205], ["W", 0.7776, 0.0544, 0.0525], ["Se", 0.4457, 0.7207, 0.9843], ["Se", 0.4439, 0.7198, 0.1201], ["W", 0.6113, 0.2203, 0.0525], ["Se", 0.2778, 0.8877, 0.9851], ["Se", 0.2789, 0.8849, 0.1206], ["W", 0.7767, 0.5526, 0.0534], ["Se", 0.4431, 0.2195, 0.9853], ["Se", 0.4455, 0.2205, 0.1207], ["W", 0.9447, 0.8892, 0.0541], ["Se", 0.611, 0.5532, 0.9853], ["Se", 0.6111, 0.5537, 0.1214], ["W", 0.9452, 0.3879, 0.0519], ["Se", 0.6113, 0.0541, 0.9842], ["Se", 0.6112, 0.0543, 0.1201], ["O", 0.8965, 0.7928, 0.6087], ["O", 0.6127, 0.6012, 0.5778], ["Ti", 0.7049, 0.2124, 0.4797], ["Ti", 0.1648, 0.5002, 0.4132], ["O", 0.1455, 0.5757, 0.5794], ["Al", 0.8371, 0.0044, 0.5029], ["O", 0.8114, 0.491, 0.7329], ["Al", 0.4198, 0.1925, 0.5088], ["O", 0.7411, 0.418, 0.3531], ["O", 0.9534, 0.9163, 0.8593], ["O", 0.1769, 0.8556, 0.5856], ["Ti", 0.8572, 0.3504, 0.3787], ["O", 0.8948, 0.5237, 0.2587], ["Al", 0.0907, 0.347, 0.7064], ["O", 0.1279, 0.0959, 0.401], ["O", 0.7578, 0.0713, 0.7978], ["O", 0.517, 0.1195, 0.4814], ["Al", 0.8883, 0.106, 0.7496], ["O", 0.0291, 0.4495, 0.6828], ["Al", 0.7378, 0.3763, 0.2836], ["Al", 0.1758, 0.6586, 0.5161], ["O", 0.9935, 0.3236, 0.423], ["Al", 0.4019, 0.2869, 0.7401], ["O", 0.5708, 0.8124, 0.6343], ["Al", 0.1598, 0.8794, 0.4805], ["O", 0.3793, 0.8962, 0.3242], ["O", 0.4903, 0.4493, 0.7649], ["O", 0.79, 0.9816, 0.6985], ["O", 0.7547, 0.2448, 0.718], ["O", 0.6269, 0.3414, 0.6344], ["O", 0.0372, 0.4942, 0.3516], ["Al", 0.169, 0.1449, 0.5412], ["O", 0.4729, 0.5442, 0.4784], ["O", 0.4985, 0.9197, 0.4215], ["Ti", 0.7809, 0.7039, 0.5559], ["O", 0.8127, 0.094, 0.2315], ["O", 0.7006, 0.8123, 0.2578], ["O", 0.9057, 0.8768, 0.3517], ["Al", 0.4565, 0.186, 0.6503], ["O", 0.0538, 0.6959, 0.6723], ["O", 0.2522, 0.9394, 0.4148], ["Al", 0.374, 0.8695, 0.705], ["O", 0.0491, 0.3935, 0.2477], ["O", 0.0256, 0.1773, 0.6832], ["O", 0.7341, 0.2847, 0.5447], ["O", 0.7228, 0.6345, 0.3183], ["Ti", 0.6727, 0.1629, 0.7891], ["Al", 0.1265, 0.6016, 0.6474], ["Ti", 0.0731, 0.7245, 0.7487], ["O", 0.706, 0.0471, 0.4862], ["O", 0.1789, 0.2141, 0.8717], ["O", 0.3341, 0.0143, 0.2351], ["O", 0.6881, 0.9593, 0.3281], ["Ti", 0.1343, 0.0737, 0.8273], ["O", 0.2274, 0.9943, 0.8426], ["O", 0.7884, 0.3454, 0.8139], ["O", 0.0039, 0.1066, 0.5256], ["Ti", 0.8344, 0.5324, 0.8162], ["Al", 0.5923, 0.7213, 0.4715], ["O", 0.7694, 0.6079, 0.4339], ["O", 0.238, 0.1697, 0.7635], ["Al", 0.8714, 0.5691, 0.4721], ["O", 0.5119, 0.4719, 0.3749], ["Ti", 0.9653, 0.1326, 0.6044], ["O", 0.3319, 0.2308, 0.6714], ["O", 0.0014, 0.8653, 0.4697], ["O", 0.502, 0.0755, 0.8127], ["O", 0.3832, 0.2503, 0.4438], ["O", 0.9408, 0.7414, 0.781], ["Al", 0.68, 0.5256, 0.3755], ["O", 0.9493, 0.5924, 0.8733], ["Al", 0.3512, 0.9654, 0.5914], ["Ti", 0.734, 0.7875, 0.335], ["Ti", 0.3448, 0.8641, 0.2551], ["Ti", 0.0491, 0.2085, 0.3939], ["Al", 0.4515, 0.4714, 0.5466], ["O", 0.8078, 0.5542, 0.5411], ["O", 0.5283, 0.8032, 0.5141], ["Al", 0.3412, 0.9358, 0.8251], ["Al", 0.4215, 0.6551, 0.6428], ["O", 0.266, 0.6757, 0.4007], ["Ti", 0.6317, 0.8373, 0.7143], ["Ti", 0.6776, 0.984, 0.3985], ["O", 0.5848, 0.2939, 0.2532], ["Al", 0.6868, 0.3497, 0.7006], ["O", 0.5068, 0.8907, 0.2311], ["O", 0.3691, 0.1573, 0.336], ["O", 0.1014, 0.9364, 0.6914], ["Al", 0.9739, 0.9391, 0.4148], ["O", 0.7076, 0.7667, 0.7747], ["O", 0.2386, 0.0581, 0.5073], ["O", 0.9825, 0.2877, 0.7625], ["O", 0.8848, 0.035, 0.4285], ["Al", 0.9112, 0.3976, 0.7472], ["O", 0.0471, 0.3062, 0.5898], ["Al", 0.193, 0.4391, 0.556], ["Al", 0.0547, 0.8309, 0.6331], ["O", 0.2951, 0.8325, 0.5001], ["O", 0.0493, 0.6692, 0.4807], ["Al", 0.594, 0.6032, 0.8069], ["Al", 0.3358, 0.8518, 0.3899], ["O", 0.1109, 0.093, 0.61], ["Al", 0.0587, 0.5432, 0.2807], ["O", 0.4942, 0.6424, 0.7032], ["Al", 0.6102, 0.9049, 0.5755], ["O", 0.2611, 0.8481, 0.7591], ["O", 0.5265, 0.3643, 0.5336], ["O", 0.2352, 0.3838, 0.4029], ["O", 0.1904, 0.6907, 0.2563], ["O", 0.3021, 0.7087, 0.667], ["O", 0.7889, 0.0149, 0.5767], ["Al", 0.2913, 0.1102, 0.398], ["O", 0.3096, 0.2625, 0.2385], ["Al", 0.4014, 0.4105, 0.4262], ["O", 0.8224, 0.2886, 0.3024], ["O", 0.2692, 0.3268, 0.5359], ["Al", 0.918, 0.2256, 0.2712], ["O", 0.1898, 0.5174, 0.4902], ["O", 0.4491, 0.6159, 0.8159], ["O", 0.3944, 0.0018, 0.6622], ["Ti", 0.4027, 0.1818, 0.2652], ["Al", 0.4797, 0.9312, 0.4943], ["Al", 0.6703, 0.9524, 0.2538], ["O", 0.6484, 0.7938, 0.4059], ["O", 0.9813, 0.0221, 0.7717], ["O", 0.7048, 0.5634, 0.8389], ["O", 0.3572, 0.5348, 0.5902], ["Al", 0.8774, 0.851, 0.7945], ["O", 0.2565, 0.4224, 0.7177], ["Al", 0.391, 0.5328, 0.7547], ["O", 0.7339, 0.1722, 0.3991], ["O", 0.0004, 0.199, 0.3271], ["O", 0.5245, 0.8996, 0.7344], ["O", 0.82, 0.399, 0.4498], ["O", 0.7565, 0.8179, 0.5065], ["Ti", 0.1501, 0.109, 0.6913], ["O", 0.4966, 0.965, 0.5677], ["O", 0.4061, 0.1387, 0.5813], ["O", 0.0345, 0.5678, 0.7764], ["Al", 0.6763, 0.3934, 0.5667], ["O", 0.5213, 0.2393, 0.7233], ["O", 0.3356, 0.8142, 0.867], ["H", 0.6872, 0.7457, 0.231], ["H", 0.3271, 0.3461, 0.2552], ["H", 0.0995, 0.4088, 0.2144], ["H", 0.8948, 0.6053, 0.2487], ["H", 0.9615, 0.8622, 0.8875], ["H", 0.9262, 0.627, 0.9051], ["H", 0.1522, 0.2818, 0.8688], ["H", 0.3722, 0.7578, 0.8562]]}, "definitions": "The barrier for holes is the channel's valence edge less the insulator's, and that for electrons is the insulator's conduction edge less the channel's. By our own rule, the glass's valence edge passes over one filled level for every 20 anions, which in oxides usually puts it 0.2 to 0.7 eV under the highest, and with nitrogen can put it further. Its conduction edge passes over up to as many empty levels that are spread over fewer than ten atoms.", "run_times": ["r²SCAN and HSE06 on the channel in our DFT code, 2 runs (3 to 12 atoms): 24 to 45 s each on 16 vCPUs (AMD EPYC, Intel Xeon).", "melt, quench and vibrations of the glass with PET-MAD, 6 runs (114 atoms): 2,612 to 3,048 s each on 4 vCPUs (AMD EPYC).", "r²SCAN relaxation of the glass in our DFT code, 6 runs (114 atoms): 104 to 600 s each on 16 vCPUs (AMD EPYC, Intel Xeon).", "levels of the glass in our DFT code, once with HSE06 and twice with dielectric-dependent PBE0, 6 runs (114 atoms): 201 to 953 s each on 16 vCPUs (AMD EPYC).", "melt and quench of the film with PET-MAD, 16 runs (150 atoms): 995 to 2,243 s each on 4 vCPUs (AMD EPYC, Intel Xeon).", "relaxation of the sheet on the film with PET-MAD and D3, 16 runs (186 atoms): 412 to 1,109 s each on 4 vCPUs (AMD EPYC).", "r²SCAN+rVV10 relaxation of the stack in our DFT code, 16 runs (186 atoms): 77 to 430 s each on 16 vCPUs (AMD EPYC, Intel Xeon)."]}